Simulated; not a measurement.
{"formula": "La2Au3Zn4Sn", "space_group": "P-4m2", "property": "optical response and colour of a metal", "method": {"name": "r²SCAN", "program": "dft", "known_error": "In our tests on 21 metals, its reflectance near 633 nm missed the measured one by 4 percentage points in the median, but by 19 to 28 in copper, TiN and AuAl₂, and in an earlier test by 38 in VN."}, "notes": ["The spectrum is that of independent particles, without local fields or spin–orbit coupling. The free electrons' damping isn't calculated, but taken as 0.1 eV. The transitions between bands are smeared by 0.1 eV, and their lifetimes, which would smooth peaks and dips, are left out.", "A reflectance is a flat surface's at normal incidence, and the colour is that of its mirror reflection in daylight. They and ε are means over polarisations. The film is free-standing and has that mean ε, and the sunlight is AM1.5G. The sphere is far smaller than the wavelength, and a value for a range is a mean over photon energy.", "r²SCAN puts the filled d bands of Au too high, so any transitions from them begin too low, in a true metal by some tenths of an eV. r²SCAN misplaces the f levels of La, so the transitions from or to them are unreliable.", "The lowest plasmon is taken as the first energy at which ε₁ rises through zero with an ε₂ under 2, or under 5 if that zero is sharp. The strongest peak of energy loss can lie far higher. Over 8 eV ε₁ often grazes zero, so the plasmon can be many eV wide, and another zero could have counted. Its energy hasn't been tested against measurement."], "values": {"unscreened_plasma_energy_of_free_electrons_eV": 4.36, "least_unscreened_plasma_energy_over_polarisations_eV": 2.71, "polarisation_of_plasmon_and_onset": "across c", "lowest_plasmon_eV": 12.12, "interband_onset_eV": null, "reflectance_percent": {"450 nm": 51, "550 nm": 58, "633 nm": 60, "650 nm": 62}, "permittivity_at_633_nm": {"ε1": -6.9, "ε2": 17}, "interband_ε2": {"0.5 eV": 80, "0.75 eV": 47, "1 eV": 30, "1.25 eV": 22, "1.5 eV": 25, "2 eV": 16, "3 eV": 11, "5 eV": 7.4}, "plasmonic_quality_−ε1/ε2_at_633_nm": 0.41, "colour_CIELAB": {"L*": 80, "a*": 0, "b*": 6, "C*": 6}, "sunlight_absorbed_by_an_opaque_piece_percent": 37, "daylight_through_a_10_nm_film_percent": 29, "width_of_hyperbolic_range_eV": 0.0, "absorption_of_a_small_sphere_in_water_um2_per_um3": {"400 to 700 nm": 20, "700 to 1350 nm": 5.3}, "mean_interband_ε2_from_800_to_2500_nm": 36}, "structure": {"cell": {"a": 4.397, "c": 10.928}, "sites": [["La", "2g", 0, 0.5, 0.2572], ["Au", "1a", 0, 0, 0], ["Au", "2g", 0, 0.5, 0.628], ["Zn", "1c", 0.5, 0.5, 0.5], ["Zn", "1d", 0, 0, 0.5], ["Zn", "2g", 0, 0.5, 0.8586], ["Sn", "1b", 0.5, 0.5, 0]], "relaxed_in": "r²SCAN", "starting_structure": "a calculated one from the Alexandria database"}, "ground_state": {"method": "r²SCAN", "program": "dft", "energy_above_hull_meV_per_atom": 38, "magnetic_order": "none"}, "notes_on_the_results": {"notes": ["The free electrons' plasma energy is 4.36 eV (5.0 across c and 2.7 along c). The plasmon is given for light polarised across c, where the crystal conducts best. With the transitions between bands, the lowest plasmon lies at 12.12 eV, where that polarisation's ε₁ rises through zero and ε₂, with the free electrons' part, is 1.0.", "For light polarised across c, the ε₂ of the transitions between bands is already over 1 at 0.3 eV, the lowest energy that is looked at, so no onset is given. A clear window, in which it stays under 1 just above the plasmon, is looked for only where the plasmon lies under 5 eV.", "The absorption of a small sphere of it in water has no strong, clear peak between 0.5 and 5 eV, but rises to 73 μm² per μm³ by 5 eV. The sphere's plasmon needs ε₁ near −3.5 and a small ε₂.", "From 3.77 eV to 4.07 eV, ε₁ is negative for one polarisation and positive for another, and that is the widest of several such stretches. But to count as hyperbolic it has to be larger in size than ε₂ in both, and no such range is 0.05 eV wide. Within that stretch it comes nearest at 3.92 eV, where ε is −1.8 + 7.9i across c and 0.20 + 9.3i along c."]}, "run_times": {"this_property": ["r²SCAN single point with independent-particle optics (10 atoms, 294 k-points, 147-point k-mesh for the optics, 159 bands, k·p interpolation between the k-points): 1.8 min on 4 vCPUs (AMD EPYC)."]}}